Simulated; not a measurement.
{"formula": "CaLaCu4", "space_group": "Immm", "property": "optical response and colour of a metal", "method": {"name": "r²SCAN", "program": "dft", "known_error": "In our tests on 21 metals, its reflectance near 633 nm missed the measured one by 4 percentage points in the median, but by 19 to 28 in copper, TiN and AuAl₂, and in an earlier test by 38 in VN."}, "notes": ["The spectrum is that of independent particles, without local fields or spin–orbit coupling. The free electrons' damping isn't calculated, but taken as 0.1 eV. The transitions between bands are smeared by 0.1 eV, and their lifetimes, which would smooth peaks and dips, are left out.", "A reflectance is a flat surface's at normal incidence, and the colour is that of its mirror reflection in daylight. They and ε are means over polarisations. The film is free-standing and has that mean ε, and the sunlight is AM1.5G. The sphere is far smaller than the wavelength, and a value for a range is a mean over photon energy. The dip is the lowest clear local minimum from 390 to 750 nm, and its place is only rough.", "r²SCAN puts the filled d bands of Cu too high, so any transitions from them begin too low, in a true metal by some tenths of an eV. r²SCAN misplaces the f levels of La, so the transitions from or to them are unreliable.", "The lowest plasmon is taken as the first energy at which ε₁ rises through zero with an ε₂ under 2, or under 5 if that zero is sharp. The strongest peak of energy loss can lie far higher."], "structure": {"cell": {"a": 4.227, "b": 7.296, "c": 7.801}, "sites": [["Ca", "2a", 0, 0, 0], ["La", "2c", 0.5, 0.5, 0], ["Cu", "8l", 0, 0.3332, 0.249]], "relaxed_in": "r²SCAN", "starting_structure": "a calculated one from the Alexandria database"}, "values": {"unscreened_plasma_energy_of_free_electrons_eV": 4.44, "least_unscreened_plasma_energy_over_polarisations_eV": 3.59, "polarisation_of_plasmon_and_onset": "along a", "lowest_plasmon_eV": 7.43, "interband_onset_eV": null, "reflectance_percent": {"450 nm": 48, "550 nm": 49, "633 nm": 66, "650 nm": 67}, "permittivity_at_633_nm": {"ε1": -9.2, "ε2": 10}, "dip_in_reflectance": {"wavelength_nm": 530, "reflectance_percent": 47}, "interband_ε2": {"0.5 eV": 85, "0.75 eV": 47, "1 eV": 31, "1.25 eV": 25, "1.5 eV": 19, "2 eV": 9.1, "3 eV": 9.5, "5 eV": 4.4}, "plasmonic_quality_−ε1/ε2_at_633_nm": 0.92, "colour_CIELAB": {"L*": 78, "a*": 10, "b*": 5, "C*": 11}, "sunlight_absorbed_by_an_opaque_piece_percent": 35, "daylight_through_a_10_nm_film_percent": 41, "width_of_hyperbolic_range_eV": 0.0, "absorption_of_a_small_sphere_in_water_um2_per_um3": {"400 to 700 nm": 24, "700 to 1350 nm": 5.1}, "mean_interband_ε2_from_800_to_2500_nm": 37}, "ground_state": {"method": "r²SCAN", "program": "dft", "energy_above_hull_meV_per_atom": 16, "magnetic_order": "none"}, "notes_on_the_results": {"notes": ["The free electrons' plasma energy is 4.44 eV (5.0 along a, 4.6 along b and 3.6 along c). The plasmon is given for light polarised along a, where the crystal conducts best. With the transitions between bands, the lowest plasmon lies at 7.43 eV, where that polarisation's ε₁ rises through zero and ε₂, with the free electrons' part, is 1.8. By axis, the lowest plasmons are: 7.43 eV along a, none under 8 eV along b and none under 8 eV (a zero at 2.62 eV is too damped) along c.", "Up to 8 eV, the mean ε₂ of the transitions between bands has a local peak of 11 at 2.5 eV. For light polarised along a, the ε₂ of the transitions between bands is already over 1 at 0.3 eV, the lowest energy that is looked at, so no onset is given. A clear window, in which it stays under 1 just above the plasmon, is looked for only where the plasmon lies under 5 eV.", "At 633 nm, by axis, ε is −12 + 8.4i along a, −9.7 + 11i along b and −5.6 + 10i along c. Depending on the polarisation, it reflects 75% along a, 67% along b and 57% along c, a contrast of 18 points.", "The absorption of a small sphere of it in water has no strong, clear peak between 0.5 and 5 eV, but rises to 108 μm² per μm³ by 5 eV. The sphere's plasmon needs ε₁ near −3.5 and a small ε₂.", "From 2.62 eV to 3.38 eV, ε₁ is negative for one polarisation and positive for another, and that is the widest of several such stretches. But to count as hyperbolic it has to be larger in size than ε₂ in both, and no such range is 0.05 eV wide. Within that stretch it comes nearest at 2.76 eV, where ε is −5.0 + 9.7i along a, −4.9 + 13i along b and 1.8 + 7.5i along c."]}, "run_times": {"this_property": ["r²SCAN single point with independent-particle optics (6 atoms, 500 k-points, 250-point k-mesh for the optics, 103 bands, k·p interpolation between the k-points): 61 s on 4 vCPUs (AMD EPYC)."]}}